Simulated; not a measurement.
{"formula": "LiMo3O4(PO4)3", "space_group": "P-1", "property": "surface energy and band edges", "of": {"face": "(0 1 1)", "termination": "O, with O at 0.39 Å and O at 0.51 Å beneath it as cut"}, "method": {"name": "r²SCAN+U (U = 2.7 eV on Mo) on a slab", "program": "dft"}, "notes": ["The cut breaks 4.7 Mo–O (2.00 to 2.05 Å) and 2.3 Li–O (2.25 Å) bonds per nm², for the two new faces together.", "The slab is bare and stoichiometric. A learned potential (PET-OMat) chose its cut and starting positions, from which r²SCAN+U relaxed it, with its middle held.", "The remaining notes are on the crystal's structure and ground state.", "The gap in r²SCAN+U may be too narrow, but a U on Mo or W can also open a gap in a crystal that is really a metal.", "r²SCAN+U can choose the wrong magnetic order, or give one to a crystal that really has none.", "A U can give moments to a compound with one d electron that really has none, as it does the metal SrVO₃, and VO₂, whose ions really pair."], "caution": "Some of these results are doubtful; see the notes after them.", "structure": {"cell": {"a": 6.382, "b": 7.738, "c": 12.541, "alpha": 79.67, "beta": 77.46, "gamma": 81.34}, "sites": [["Li", "2i", 0.0844, 0.3423, 0.3224], ["Mo", "2i", 0.0923, 0.2597, 0.8376], ["Mo", "2i", 0.2949, 0.7899, 0.4702], ["Mo", "2i", 0.4627, 0.8068, 0.8463], ["P", "2i", 0.0587, 0.1539, 0.1112], ["P", "2i", 0.1901, 0.161, 0.5704], ["P", "2i", 0.446, 0.5131, 0.6871], ["O", "2i", 0.0264, 0.2453, 0.4956], ["O", "2i", 0.0682, 0.9558, 0.1107], ["O", "2i", 0.0968, 0.5671, 0.1721], ["O", "2i", 0.1133, 0.2145, 0.6845], ["O", "2i", 0.1245, 0.2512, 0.9945], ["O", "2i", 0.1661, 0.7676, 0.8328], ["O", "2i", 0.2141, 0.9593, 0.5851], ["O", "2i", 0.2168, 0.1881, 0.1816], ["O", "2i", 0.2676, 0.6005, 0.6245], ["O", "2i", 0.3034, 0.9574, 0.3656], ["O", "2i", 0.3525, 0.3893, 0.7909], ["O", "2i", 0.3628, 0.5845, 0.3843], ["O", "2i", 0.3748, 0.0293, 0.8437], ["O", "2i", 0.4003, 0.2356, 0.512], ["O", "2i", 0.4357, 0.7163, 0.9788], ["O", "2i", 0.449, 0.3457, 0.2727]], "relaxed_in": "r²SCAN+U (U = 2.7 eV on Mo)", "starting_structure": "a measured one from the Crystallography Open Database", "slab": {"atoms": 138, "thickness_A": 20.7, "surface_cell": {"a": 6.38, "b": 13.5, "gamma": 96.6}}}, "values": {"surface_energy_J_per_m2": null, "ionisation_energy_eV": null, "electron_affinity_eV": null}, "ground_state": {"method": "r²SCAN+U", "program": "dft", "energy_above_hull_meV_per_atom": 15, "magnetic_order": "ferrimagnetic"}, "notes_on_the_results": {"notes": ["More than 3.5 Å below the face, neighbouring atoms move 0.7 Å against each other as the slab relaxes, so it may no longer be a piece of this crystal. So its figures are unreliable, and none is given as a value.", "In the slab's middle, the orbitals that have a U started from the crystal's own filling. Near its faces they went on from a thinner slab's, which had started from that too. The free atoms were slightly shaken. Some or all of the outer Mo ions ended in another filling than the crystal's. The outer ions' other fillings weren't searched, and one may lie lower.", "The remaining notes are on the crystal's structure and ground state.", "Its opposed Mo moments are equal, as in an antiferromagnet, and it counts as ferrimagnetic only because no symmetry relates their sites."], "on_the_method": {"known_error": "None applies, since it gives no value."}}, "run_times": {"this_property": ["The learned potential PET-OMat, first guess at the structure, which DFT may not use (46 atoms): 23 s on 4 vCPUs (AMD EPYC).", "The learned potential PET-OMat, screening and relaxations of candidate slabs, 4 runs: from 5.2 min (at most 96 atoms, 1 face) to 16 min (at most 96 atoms, 7 faces) on 16 vCPUs, summing to 43 min.", "r²SCAN+U relaxation in a fixed cell, 10 runs (spin-polarised): from 2.0 min (46 atoms, 9 k-points, cell with vacuum, 9 steps) to 16 min (138 atoms, 6 k-points, cell with vacuum, 15 steps) on 16 vCPUs, summing to 56 min.", "r²SCAN+U single point, 14 runs (spin-polarised): from 22 s (46 atoms, 32 k-points) to 9.8 min (138 atoms, 8 k-points, cell with vacuum) on 16 vCPUs, summing to 48 min.", "r²SCAN+U single point (138 atoms, 45 k-points, spin-polarised, cell with vacuum): 28 min on 32 vCPUs (Intel Xeon).", "r²SCAN+U single point with band energies, 4 runs (spin-polarised): from 21 s (46 atoms, 18 k-points, bands at 1 k-point) to 19 min (138 atoms, 15 k-points, bands at 17 k-points, cell with vacuum) on 16 vCPUs (Intel Xeon), summing to 33 min.", "HSE06 single point with band energies, 2 runs (46 atoms, 18 k-points, bands at 4 k-points, spin-polarised): 2.0 to 2.2 min each on 32 vCPUs (Intel Xeon).", "PBEsol+U single point, 2 runs (46 atoms, 6 k-points, spin-polarised): 21 s each on 4 vCPUs (AMD EPYC).", "PBEsol+U search for the lowest filling of the orbitals (46 atoms, 6 k-points, spin-polarised, light settings): 99 s on 4 vCPUs (AMD EPYC).", "HSE06 single point (46 atoms, 4 k-points, spin-polarised, cell with vacuum): 26 min on 16 vCPUs (Intel Xeon).", "HSE06 single point (92 atoms, 2 k-points, spin-polarised, cell with vacuum): 18 min on 32 vCPUs (Intel Xeon).", "Together these used 82 vCPU-hours.", "These runs were for 4 cuts of its faces together."]}}